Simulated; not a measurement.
{"formula": "Sr2Rh3Cu", "space_group": "R-3m", "property": "magnetic moments under pressure", "method": {"name": "r²SCAN, from cells of slightly less and more volume with the shape and atoms relaxed, at 0 K", "program": "dft", "known_error": "In our tests of r²SCAN on three strongly magnetic metals, the net moment's fall with pressure was within 12% of the measured one in two of them, but three times too small in YFe₂, and in 29 crystals whose d ln m/d ln V was 1 or more, another meta-GGA found no magnetic order in half, and typically differed by a factor of two in the rest."}, "notes": ["The remaining notes are on the crystal's structure and ground state.", "r²SCAN can give a metal moments that are too large, or that the real one lacks, and can choose the wrong order."], "caution": "The crystal's structure or ground state is in some doubt; see the notes after the results.", "structure": {"cell": {"a": 5.448, "c": 13.152}, "sites": [["Sr", "6c", 0, 0, 0.3768], ["Rh", "9d", 0.5, 0, 0.5], ["Cu", "3a", 0, 0, 0]], "relaxed_in": "r²SCAN", "starting_structure": "a calculated one from the Alexandria database"}, "values": {"log_moment_slope_with_log_volume": 2.51, "hydrostatic_bulk_modulus_GPa": 99.7}, "ground_state": {"method": "r²SCAN", "program": "dft", "energy_above_hull_meV_per_atom": 0, "magnetic_order": "antiferromagnetic", "kind_of_order_is_decided_in_this_method": false}, "notes_on_the_results": {"notes": ["With 2% less and more volume (steps of 0.02 in ln V), and the shape and atoms relaxed, in the same magnetic order, the pressure changes by +2.09 and −1.90 GPa, which is a bulk modulus of 99.7 GPa. Each 1% of volume changes a by 0.28% and c by 0.45%.", "The integral of the spin density's size, which is 0.24 μB per atom, changes by −5.08% when squeezed and by +4.94% when stretched, so d ln m/d ln V is 2.51.", "The remaining notes are on the crystal's structure and ground state.", "The magnetic order is undecided, since the lowest states are too close to rank with confidence.", "The ground state leaves out spin–orbit coupling, which is strong on Rh, and can change or remove the moments, and with them the order and any gap."]}, "run_times": {"this_property": ["r²SCAN relaxation in a fixed cell, 5 runs (12 atoms, 500 k-points, spin-polarised): from 15 s (1 step) to 47 s (3 steps) on 16 vCPUs (AMD EPYC), summing to 2.4 min."]}}